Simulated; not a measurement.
{"formula": "LiAc3Cr2O9", "space_group": "C2", "property": "magnetic ordering temperature, exchange couplings and magnons", "method": {"name": "r²SCAN+U (U = 1 eV on Cr) fit to collinear orders' energies, with a classical Monte Carlo", "program": "The DFT code and UppASD 6.0.2", "known_error": "On oxides and fluorides with a U it was mostly too low, and came within a quarter of the measured ordering temperature for 7 of 9 in our first test but only 1 of 11 in a second, where it gave 0.1 to 2 times the measured one, and it was far too high for a ferromagnetic iodide."}, "notes": ["The couplings are from the energies of collinear orders, with the relaxed crystal held. 20 runs were made, in cells of up to 60 atoms. The k-meshes have 30 to 64 points.", "The magnons are from linear spin-wave theory without anisotropy.", "The Curie–Weiss temperature is much rougher than an ordering temperature, and can have the wrong sign where couplings compete.", "A coupling's neighbours are the number of such pairs that an atom of its first site has, on average.", "With the same couplings, quantum spins S would have mean-field and Curie–Weiss temperatures (S + 1)/S times as large as these classical ones.", "With a U the couplings and magnons may still be too strong. Classical spins order too low, which can hide that in the temperature.", "The values leave out spin–orbit coupling.", "The remaining notes are on the crystal's structure and ground state.", "r²SCAN+U can choose the wrong magnetic order, or give one to a crystal that really has none.", "With a U, an order of the d orbitals can distort a crystal far more than it really does."], "caution": "Some of these results are doubtful; see the notes after them.", "values": {"neel_temperature_K": 55, "mean_field_temperature_K": 78, "curie_weiss_temperature_K": -7.0, "model_keeps_the_order": true, "magnon_bandwidth_meV": 32, "fastest_magnon_speed_km_per_s": 7.5, "slowest_magnon_speed_km_per_s": 4.5, "mean_spins_with_what_they_induce_μB": {"Cr": 2.0}, "chief_couplings": [{"pair": "Cr–Cr", "distance_Å": 3.95, "neighbours": 1, "spins": "parallel", "J_meV": 5.24}, {"pair": "Cr–Cr", "distance_Å": 3.98, "neighbours": 2, "spins": "opposed", "J_meV": -3.22}, {"pair": "Cr–Cr", "distance_Å": 5.45, "neighbours": 2, "spins": "parallel", "J_meV": 2.57}, {"pair": "Cr–Cr", "distance_Å": 5.52, "neighbours": 2, "spins": "opposed", "J_meV": -2.17}, {"pair": "Cr–Cr", "distance_Å": 5.52, "neighbours": 1, "spins": "opposed", "J_meV": -0.54}, {"pair": "Cr–Cr", "distance_Å": 5.52, "neighbours": 2, "spins": "opposed", "J_meV": 0.15}, {"pair": "Cr–Cr", "distance_Å": 5.57, "neighbours": 2, "spins": "parallel", "J_meV": -0.69}, {"pair": "Cr–Cr", "distance_Å": 6.78, "neighbours": 1, "spins": "parallel", "J_meV": 0.2}]}, "structure": {"cell": {"a": 9.53, "b": 5.569, "c": 6.799, "beta": 90.92}, "sites": [["Li", "2a", 0, 0, 0], ["Cr", "4c", 0.1685, 0.5007, 0.6728], ["Ac", "2b", 0, 0.9976, 0.5], ["Ac", "4c", 0.1656, 0.5054, 0.1595], ["O", "2b", 0, 0.4964, 0.5], ["O", "4c", 0.0869, 0.27, 0.8243], ["O", "4c", 0.0885, 0.748, 0.826], ["O", "4c", 0.172, 0.012, 0.1794], ["O", "4c", 0.2453, 0.7381, 0.4917]], "relaxed_in": "r²SCAN+U (U = 1 eV on Cr)", "starting_structure": "a calculated one from the Alexandria database"}, "ground_state": {"method": "r²SCAN+U", "program": "dft", "energy_above_hull_meV_per_atom": 0, "magnetic_order": "antiferromagnetic"}, "notes_on_the_results": {"notes": ["Some of its fitted couplings may be false, so none of these values can be relied on.", "They are fitted to E = −Σ J e·e over pairs of unit vectors, so a positive J favours parallel spins. There are 12 couplings, out to 7.8 Å, which take in those of longer bonds. Of the couplings, 4 are too small to tell from none, and taken as none. The fit misses the energies by 0.12 meV per spin, where those energies span 18 meV per spin.", "All of one atom's couplings add up to: Cr +20.2 meV. In such a sum each counts as positive where it favours this order. In the model, parallel spins lie 11 meV per spin above this order, with the structure held.", "In the model this order is stable against every small turn, so no spiral, canting or other order lies lower.", "The fit has strong couplings of opposite signs at about 5.5 Å. They may stand in for a longer bond that it lacks, in which case its ordering temperature and magnons may be far off.", "The remaining notes are on the crystal's structure and ground state.", "The crystal's relaxation began in space group P-3m1 with 15 atoms in the primitive cell, and didn't keep that symmetry.", "In our tests on oxides of tetravalent or pentavalent Cr, so narrow a gap in r²SCAN with a U was typically a quarter of HSE06's. So it may be several times too narrow, though the only one that we could set against measurement was too wide."]}, "run_times": {"this_property": ["r²SCAN+U single point, 20 runs (spin-polarised): from 1.8 min (30 atoms, 64 k-points) to 17 min (60 atoms, 36 k-points) on 16 vCPUs, summing to 2.0 h.", "UppASD, classical Heisenberg Monte Carlo temperature scan with the model's ground state and spin waves (4 spins and 26 couplings per cell, supercells of some thousands of spins): 22 s on 16 vCPUs (AMD EPYC).", "Together these used 31 vCPU-hours."]}}